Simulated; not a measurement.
{"formula": "Ba2PdGa", "space_group": "R3m", "property": "magnetic ground state among collinear orders", "method": {"name": "r²SCAN+rVV10", "program": "dft", "known_error": "On metals with no moment on V to Ni or in an f shell in our tests, it told rightly whether a magnet has a net moment or is an antiferromagnet in 4 of 7, gave moments to 7 of 18 that have no magnetic order, and made weak magnets' moments several times too large. Its competing phases and elements may have used one too. Put on one zero, their energies agreed within 0.13 meV per atom in nine of ten, but about one magnetic run in fifty ended in another state."}, "notes": ["The moments are spins alone, and a site's is that within a sphere whose radius is about 0.4 of its atom's shortest bond.", "A label such as Ba1 counts that element's sites, in the structure's order."], "caution": "Some of these results are doubtful; see the notes after them.", "values": {"magnetic_order": "ferromagnetic", "kind_of_order_is_decided_in_this_method": false, "net_moment_μB_per_formula_unit": 0.75, "magnetisation_T": 0.058, "site_moments_μB": {"Ba1": 0.06, "Ba2": 0.06, "Pd": 0.07, "Ga": 0.07}, "spin_polarisation_at_fermi_level_percent": -43, "list_of_orders": [{"order": "parallel spins", "energy_meV_per_magnetic_atom": 0}, {"order": "no moments", "energy_meV_per_magnetic_atom": 24}]}, "structure": {"cell": {"a": 4.511, "c": 25.917}, "sites": [["Ba", "3a", 0, 0, 0], ["Ba", "3a", 0, 0, 0.1651], ["Pd", "3a", 0, 0, 0.4159], ["Ga", "3a", 0, 0, 0.7492]], "relaxed_in": "r²SCAN+rVV10", "starting_structure": "a calculated one from the Alexandria database"}, "ground_state": {"method": "r²SCAN+rVV10", "program": "dft", "energy_above_hull_meV_per_atom": 6}, "notes_on_the_results": {"notes": ["By their coarse meshes of k-points, the list's energies can be several meV off.", "The polarisation is averaged over about 0.1 eV, and is negative since it favours the minority spin.", "The magnetic order is undecided, since no order with opposed spins was tried. The values are for parallel spins. DFT often gives a metal weak moments that the real one lacks, so this one's may not be real.", "This is the lowest state found from two collinear starts. The list's distances and energies, per Pd, are from rougher runs with fewer k-points, on the structure relaxed from parallel spins. With the two compared states relaxed and with the full k-points, the best other state lies 24 meV per Pd higher. Most of the moment lies outside the spheres of the atoms that count as magnetic, so these energies aren't couplings between those atoms' spins."]}}